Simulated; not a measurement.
{"formula": "La2MgIn9", "space_group": "P4/mmm", "property": "Bader charges", "method": {"name": "r²SCAN, with Bader's analysis of the density", "program": "our DFT code", "known_error": "In our tests on over 100 crystals, our DFT code's and VASP's mean charges of an element differed by 0.01 e in the median, and by about 0.3 e at most, in perchlorates, where our DFT code's match a calculation with all the electrons."}, "notes": ["Sites are numbered by element in the order of the structure's list, and are given only where an element's atoms differ by 0.05 e or more.", "A Bader charge is not an oxidation state: in a salt it's usually smaller, and in an alloy it also counts how the atoms share the space.", "Our own script averages the atoms' charges, and gives any maximum of the density on a bond between two like atoms of a non-metal or metalloid to those atoms.", "Electrons between the atoms, as in an electride, count as an atom's unless the density has a maximum there."], "structure": {"cell": {"a": 4.75, "c": 13.896}, "sites": [["La", "2g", 0, 0, 0.3247], ["Mg", "1a", 0, 0, 0], ["In", "1c", 0.5, 0.5, 0], ["In", "2e", 0, 0.5, 0.5], ["In", "2h", 0.5, 0.5, 0.3398], ["In", "4i", 0, 0.5, 0.1505]], "relaxed_in": "r²SCAN", "starting_structure": "a calculated one from the Alexandria database"}, "values": {"mean_charges_e": {"La": 1.25, "Mg": 1.49, "In": -0.44}, "charges_of_unlike_sites_e": {"In1": -0.47, "In2": -0.43, "In3": -0.39, "In4": -0.47}, "mean_basin_volumes_Å3": {"La": 24.1, "Mg": 7.8, "In": 28.6}}, "ground_state": {"method": "r²SCAN", "program": "our DFT code", "energy_above_hull_meV_per_atom": 18, "magnetic_order": "none"}, "run_times": {"this_property": ["Our DFT code, r²SCAN single point with Bader charges (12 atoms, 288 k-points): 38 s on 4 vCPUs (AMD EPYC)."]}}